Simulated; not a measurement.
{"formula": "Pd5Bi4", "space_group": "I4/m", "property": "plasma frequency and Fermi velocity", "method": {"name": "r²SCAN", "program": "The DFT code and BoltzTraP2 26.3.1", "known_error": "In our tests on 28 metals, its plasma frequencies missed the measured ones by 13% in the median and were mostly too high, most of all in the magnets Fe and FeSn, at 1.7 and 2.6 times the measured."}, "notes": ["BoltzTraP2 interpolated the bands from 404 irreducible k-points. The sums over the Fermi surface are at 300 K, without spin–orbit coupling. The plasma frequency is Drude's, unscreened. All electrons are taken to have one mean free path λ, which isn't calculated. Correlations that make electrons heavier are left out."], "structure": {"cell": {"a": 10.118, "c": 4.046}, "sites": [["Pd", "2a", 0, 0, 0], ["Pd", "8h", 0.3184, 0.4171, 0], ["Bi", "8h", 0.0912, 0.268, 0]], "relaxed_in": "r²SCAN", "starting_structure": "a calculated one from the Alexandria database"}, "values": {"plasma_frequency_eV": 3.73, "rms_fermi_velocity_1e5_m_per_s": 4.85, "resistivity_times_mean_free_path_1e-16_ohm_m2": 19.3, "lowest_plasma_frequency_eV": 3.5, "highest_plasma_frequency_eV": 4.14, "resistivity_times_mean_free_path_along_best_axis_1e-16_ohm_m2": 16.4, "resistivity_times_mean_free_path_along_worst_axis_1e-16_ohm_m2": 21.1}, "ground_state": {"method": "r²SCAN", "program": "dft", "energy_above_hull_meV_per_atom": 71, "magnetic_order": "none"}, "notes_on_the_results": {"notes": ["The plasma frequency is 3.50 eV in the ab plane and 4.14 along c, with a root mean square of 3.73. On their own k-mesh, these sums have 0.52 states per eV and atom at the Fermi level.", "The resistivity times λ is 21.1 × 10⁻¹⁶ Ω m² in the ab plane and 16.4 along c, with a harmonic mean of 19.3."]}, "run_times": {"this_property": ["r²SCAN single point with band energies (9 atoms, 320 k-points, bands at 56 k-points): 16 s on 4 vCPUs (Intel Xeon).", "r²SCAN single point with band energies, 4 runs (9 atoms, 320 k-points): from 8 s (bands at 143 k-points) to 24 s (bands at 320 k-points) on 16 vCPUs, summing to 57 s.", "BoltzTraP2, band interpolation and Boltzmann transport, 3 runs (9 atoms): from 2 s (5 bands, 56 irreducible k-points) to 4 s (6 bands, 404 irreducible k-points) on 4 vCPUs (AMD EPYC), summing to 10 s.", "Together these used 17 vCPU-minutes."]}}